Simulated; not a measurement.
{"formula": "C3H10NBr", "space_group": "P2_1/m", "property": "orbital make-up of the electronic states", "method": {"name": "r²SCAN+rVV10, with Löwdin's projections of the states", "program": "our DFT code", "known_error": "In our tests on 61 crystals, our DFT code and VASP agreed within 0.05 eV on a centre and 1 point on a share nine times in ten, but another choice of orbitals often changes a share by 10 to 60% of itself, and typically moves a centre by 0.1 eV, or by 0.3 for an early metal's d and 0.7 for a metal's p."}, "notes": ["Our DFT code projects the states on free atoms' orbitals, made orthogonal by Löwdin's method, and our own script averages over energy, so counts and shares are approximate.", "A shell's centre is the mean energy of the middle 80% of its filled states, over all its element's atoms, and its marks are the means around their 10% and 90% points. Its count includes its share of the bonds, so a formally empty shell has one too.", "Energies are from the valence-band top, and states are counted down to −12 eV. A shell may have gaps between its marks, so its centre is a mean and needn't be a level. Weight in a distant band can pull a mark far out, and the centre too.", "The shares of the highest filled and the lowest empty state are means over any states that are degenerate with them. Those within 0.3 eV can differ, since a flatter band nearby can outweigh that state.", "These states are calculated without spin–orbit coupling, which would split Br 4p.", "The remaining notes are on the crystal's structure and ground state.", "In a crystal of molecules, the gap in r²SCAN+rVV10 was typically 35 to 45% narrower than by G₀W₀ in our tests."], "caution": "Some of these results are doubtful; see the notes after them.", "structure": {"cell": {"a": 5.294, "b": 7.839, "c": 6.666, "beta": 104.61}, "sites": [["C", "2e", 0.2271, 0.25, 0.1276], ["C", "4f", 0.098, 0.5937, 0.7409], ["H", "2e", 0.0972, 0.25, -0.0277], ["H", "2e", 0.1968, 0.25, 0.4268], ["H", "4f", 0.0301, 0.5171, 0.2818], ["H", "4f", 0.2116, 0.5976, 0.6258], ["H", "4f", 0.2275, 0.5933, 0.8966], ["H", "4f", 0.3476, 0.1358, 0.1525], ["N", "2e", 0.0654, 0.25, 0.28], ["Br", "2e", 0.5418, 0.25, 0.6984]], "relaxed_in": "r²SCAN+rVV10", "starting_structure": "a measured one from the Crystallography Open Database"}, "values": {"filled_shells": {"C 2p": {"electrons_per_atom": 3.1, "centre_eV": -5.08, "lower_mark_eV": -7.7, "upper_mark_eV": -3.8}, "H 1s": {"electrons_per_atom": 0.6, "centre_eV": -5.27, "lower_mark_eV": -9.8, "upper_mark_eV": -3.8}, "N 2p": {"electrons_per_atom": 2.9, "centre_eV": -6.69, "lower_mark_eV": -10.1, "upper_mark_eV": -3.7}, "Br 4p": {"electrons_per_atom": 5.7, "centre_eV": -0.29, "lower_mark_eV": -0.5, "upper_mark_eV": -0.1}}, "shares_within_0.3_eV_of_the_valence_band_top_percent": {"Br 4p": 95, "C 2p": 2, "N 2p": 1, "H 1s": 1, "the rest": 1}, "shares_within_0.3_eV_of_the_conduction_band_bottom_percent": {"H 1s": 33, "C 2p": 22, "N 2p": 1, "Br 4p": 1, "the rest": 43}, "shares_of_the_highest_filled_state_percent": {"Br 4p": 97, "C 2p": 2, "N 2p": 1, "the rest": 1}, "shares_of_the_lowest_empty_state_percent": {"H 1s": 36, "C 2p": 19, "N 2p": 2, "Br 4p": 1, "the rest": 43}}, "ground_state": {"method": "r²SCAN+rVV10", "program": "our DFT code", "energy_above_hull_meV_per_atom": 94, "magnetic_order": "none"}, "notes_on_the_results": {"notes": ["What a shell has below the lowest energy that is counted, as in the 2s bands of N, O and F, is left out, so its count can be short. That limit may run through a band here, so the marks and centres of N 2p may depend on it.", "The rest of the states lies in shells that aren't named, such as most elements' outer s, or in no orbital, as between the atoms. At the conduction-band bottom it is so large that the named shells are a poor description."]}, "run_times": {"this_property": ["Our DFT code, r²SCAN+rVV10 single point with density of states (30 atoms, 80 k-points, 693-point k-mesh for the density of states): 21 s on 16 vCPUs (AMD EPYC)."]}}